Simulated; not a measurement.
{"formula": "GaIBr", "space_group": "P1", "property": "band gap", "method": {"name": "HSE06, without phonons or spin–orbit coupling, but for the values that name the coupling", "program": "dft", "known_error": "In our tests on 31 oxides and halides of Zn, Cd, Ga, In, Ge, Sn or Sb, HSE06's gap was nearly always narrower than the measured one, by 0.55 eV on average."}, "notes": ["HSE06's band edges were sought on its k-mesh, at points where the ground state's bands lie at or near their edges, and where its own levels pointed to a narrower gap. So a place that symmetry doesn't fix is usually taken from those bands, and is only rough.", "The change that spin–orbit coupling makes to the gap is from HSE06 made self-consistent with it.", "Coordinates of k are in the reciprocal axes of the conventional cell."], "structure": {"cell": {"a": 5.282, "b": 6.472, "c": 6.657, "alpha": 78.8, "beta": 82.23, "gamma": 81.75}, "sites": [["Ga", "1a", 0, 0, 0], ["Ga", "1a", 0.3292, 0.1392, 0.1371], ["I", "1a", 0.1318, 0.7414, 0.7568], ["I", "1a", 0.6687, 0.8226, 0.2992], ["Br", "1a", 0.2259, 0.3653, 0.3736], ["Br", "1a", 0.6635, 0.2804, 0.8594]], "relaxed_in": "r²SCAN+rVV10", "starting_structure": "a calculated one from the Open Quantum Materials Database"}, "values": {"band_gap_eV": 2.81, "gap_type": "indirect", "valence_top_at": "zone-boundary point k = (0.5, 0, 0.5)", "conduction_bottom_at": "near k = (0.22, 0.25, 0.25)", "least_direct_gap_eV": 2.91, "least_direct_gap_at": "near k = (0.27, 0.25, 0.25)", "band_gap_with_spin_orbit_eV": 2.68, "least_direct_gap_with_spin_orbit_eV": 2.71}, "ground_state": {"method": "r²SCAN+rVV10", "program": "dft", "energy_above_hull_meV_per_atom": 10, "band_gap_eV": 2.27, "band_gap_with_spin_orbit_eV": 2.14, "magnetic_order": "none"}, "run_times": {"this_property": ["HSE06 single point with band energies, 2 runs (6 atoms): 15 s (24 k-points, bands at 4 k-points) and 22 s (45 k-points, bands at 9 k-points) on 16 vCPUs (Intel Xeon).", "HSE06+SOC single point with band energies (6 atoms, 24 k-points, bands at 4 k-points): 2.0 min on 16 vCPUs (Intel Xeon).", "Together these used 41 vCPU-minutes."]}}